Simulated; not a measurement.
{"formula": "HfO2", "space_group": "Pbca", "property": "electric field gradients and quadrupole couplings", "method": {"name": "r²SCAN", "program": "dft", "known_error": "In our tests on 74 crystals, 83 quadrupole couplings of various elements lay typically 10% from the measured ones, and within 25% four times in five, though small ones can be far off."}, "notes": ["The gradients are for atoms at rest. Vzz is the tensor's principal value of largest size. A coupling is the size of eQVzz/h, for the isotope's tabulated quadrupole moment Q (Stone, IAEA, INDC(NDS)-0833, 2021). A site's number counts its element's sites in the structure's order.", "Spin–orbit coupling is left out, which can move the gradients at and beside Hf. In our tests it moved some heavy elements' by next to nothing, and Bi's in Bi₂Se₃ by over half.", "The remaining notes are on the crystal's structure and ground state.", "A crystal with this formula and space group has been made, but this one began from another, predicted structure, and needn't have the same arrangement of atoms.", "The gap in r²SCAN is typically 20 to 30% too narrow, by our tests."], "caution": "Some of these results are doubtful; see the notes after them.", "values": {"sites": {"Hf": {"Vzz_1e21_V_per_m2": 11.5, "asymmetry": 0.14, "isotope": "177Hf", "quadrupole_coupling_size_MHz": 939, "highest_NQR_line_MHz": 201}, "O1": {"Vzz_1e21_V_per_m2": -1.35, "asymmetry": 0.82, "Vzz_axis": "at 78° to its shortest bond (to Hf)", "isotope": "17O", "quadrupole_coupling_size_MHz": 0.833, "highest_NQR_line_MHz": 0.227}, "O2": {"Vzz_1e21_V_per_m2": 1.49, "asymmetry": 0.38, "Vzz_axis": "at 66° to its shortest bond (to Hf)", "isotope": "17O", "quadrupole_coupling_size_MHz": 0.922, "highest_NQR_line_MHz": 0.269}}}, "structure": {"cell": {"a": 5.162, "b": 5.293, "c": 10.143}, "sites": [["Hf", "8c", 0.041, 0.1575, 0.138], ["O", "8c", 0.1716, 0.6642, 0.5329], ["O", "8c", 0.2471, 0.5878, 0.7761]], "relaxed_in": "r²SCAN", "starting_structure": "a calculated one from the Materials Project"}, "ground_state": {"method": "r²SCAN", "program": "dft", "energy_above_hull_meV_per_atom": 10, "magnetic_order": "none"}, "notes_on_the_results": {"notes": ["By Löwdin's projections, O1's p orbital along the axis of Vzz holds 1.70 electrons, and the two across it 1.65 each on average; O2's p orbital along the axis of Vzz holds 1.66 electrons, and the two across it 1.68 each on average. These counts move charge from anions to cations, so they compare only between sites with like neighbours, and to about 0.03 electron. In our tests an imbalance of under 0.2 electron followed the gradient poorly.", "Where the asymmetry is near 1, Vzz's sign and axis say little.", "The remaining notes are on the crystal's structure and ground state.", "The crystal lies 10 meV per atom above another structure of this formula, a measured one (COD 1528988) in space group P2_1/c."]}, "run_times": {"this_property": ["r²SCAN single point with electric field gradients (24 atoms, 144 k-points): 28 s on 4 vCPUs (AMD EPYC).", "r²SCAN single point (24 atoms, 144 k-points): 44 s on 4 vCPUs (AMD EPYC).", "Together these used 4.8 vCPU-minutes."]}}